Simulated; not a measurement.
{"formula": "Rb2TeI2Br4", "space_group": "I4/mmm", "property": "band gap", "method": {"name": "HSE06, without phonons or spin–orbit coupling, but for the values that name the coupling", "program": "dft", "known_error": "In our tests on 150 semiconductors to which it gave 1 to 4 eV, HSE06 missed the measured gap by 0.3 eV on average, and was up to about 1 eV too narrow in ionic ones."}, "notes": ["The change that spin–orbit coupling makes to the gap is from HSE06 made self-consistent with it.", "In our tests on 16 gaps under 4 eV, HSE06 with the coupling was 0.2 eV narrower than measured on average, and it can be 1 eV narrower in an ionic crystal.", "Coordinates of k are in the reciprocal axes of the conventional cell."], "structure": {"cell": {"a": 7.723, "c": 11.23}, "sites": [["Rb", "4d", 0, 0.5, 0.25], ["Te", "2a", 0, 0, 0], ["I", "4e", 0, 0, 0.2608], ["Br", "8h", 0.2481, 0.2481, 0]], "relaxed_in": "r²SCAN+rVV10", "starting_structure": "a calculated one from the Alexandria database"}, "values": {"band_gap_eV": 1.92, "gap_type": "indirect", "valence_top_at": "zone-boundary point k = (0, 0, 1)", "conduction_bottom_at": "zone-boundary point k = (0.5, 0, 0.5)", "least_direct_gap_eV": 2.45, "least_direct_gap_at": "zone-boundary point k = (0.5, 0, 0.5)", "band_gap_with_spin_orbit_eV": 1.81, "least_direct_gap_with_spin_orbit_eV": 2.27}, "ground_state": {"method": "r²SCAN+rVV10", "program": "dft", "energy_above_hull_meV_per_atom": 11, "band_gap_eV": 1.58, "band_gap_with_spin_orbit_eV": 1.48, "magnetic_order": "none"}, "run_times": {"this_property": ["HSE06 single point with band energies, 2 runs (9 atoms): 15 s (16 k-points, bands at 1 k-point) and 19 s (3×3×3 k-mesh, bands at 4 k-points) on 16 vCPUs (Intel Xeon).", "HSE06+SOC single point with band energies (9 atoms, 16 k-points, bands at 1 k-point): 43 s on 16 vCPUs (AMD EPYC).", "Together these used 21 vCPU-minutes."]}}